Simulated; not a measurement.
{"formula": "Zr3TiN4", "space_group": "R-3m", "property": "Raman spectrum", "method": {"name": "harmonic modes at Γ, from force constants by perturbation theory in r²SCAN", "program": "The DFT code, with our own scripts for the modes and their symmetries", "known_error": "In our tests on 8 metals, half of 23 measured Raman lines were met within 2.1%, but three were 13 to 15% off."}, "notes": ["Only a few kinds of bond are examined in naming a mode's motion, so it may also stretch others.", "The lines' areas aren't calculated.", "The k-points can move a metal's low modes far: in our tests a denser mesh raised one by half in one metal, and made a large imaginary one real in another."], "caution": "Some of these results are doubtful; see the notes after them.", "values": {"lines_allowed_by_symmetry": 6, "strongest_line_cm-1": null, "strongest_line_percent_of_area": null, "strongest_line_efficiency_1e-9_per_cm_per_sr": null, "total_efficiency_1e-9_per_cm_per_sr": null, "lines": [{"frequency_cm-1": 127, "symmetry": "Eg", "kinetic_energy_and_motion": "Zr 94%"}, {"frequency_cm-1": 205, "symmetry": "A1g", "kinetic_energy_and_motion": "Zr 96%"}, {"frequency_cm-1": 484, "symmetry": "A1g", "kinetic_energy_and_motion": "N 98%; stretches Zr–N"}, {"frequency_cm-1": 491, "symmetry": "Eg", "kinetic_energy_and_motion": "N 97%"}, {"frequency_cm-1": 511, "symmetry": "Eg", "kinetic_energy_and_motion": "N 97%; stretches Zr–N"}, {"frequency_cm-1": 526, "symmetry": "A1g", "kinetic_energy_and_motion": "N 98%"}], "optical_modes_by_where_symmetry_allows_them": {"Raman": "3A1g + 3Eg", "infrared": "4A2u + 4Eu"}}, "structure": {"cell": {"a": 3.188, "c": 31.149}, "sites": [["Zr", "3a", 0, 0, 0], ["Zr", "6c", 0, 0, 0.2471], ["Ti", "3b", 0, 0, 0.5], ["N", "6c", 0, 0, 0.1288], ["N", "6c", 0, 0, 0.3766]], "relaxed_in": "r²SCAN", "starting_structure": "a calculated one from the Alexandria database"}, "ground_state": {"method": "r²SCAN", "program": "dft", "energy_above_hull_meV_per_atom": 48, "magnetic_order": "none"}, "notes_on_the_results": {"notes": ["In r²SCAN the crystal has no gap, so any laser would be in resonance.", "A separate calculation of its harmonic spectrum, by frozen waves, found no imaginary mode at its own wavevectors."]}, "run_times": {"this_property": ["r²SCAN DFPT Γ-point phonons with their ground state (8 atoms, 1,024 k-points): 13 min on 16 vCPUs (AMD EPYC)."]}}